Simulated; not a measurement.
{"formula": "KCoZrS3", "space_group": "P2_1/m", "property": "altermagnetism and spin splitting", "method": {"name": "r²SCAN", "program": "dft", "known_error": "Its classing of a given order agreed with a second analysis for all 137 antiferromagnets in our tests, so it is as sure as the calculated order and structure."}, "notes": ["These values belong to the calculated collinear order, which may well not be the real one, and another order would have others.", "In the calculated order, spins are opposed in all of the Co–Co pairs at 2.66 Å and in none at 3.71 Å. The real crystal's pattern can be another.", "The remaining notes are on the crystal's structure and ground state.", "r²SCAN's large moments can open a gap in a chalcogenide or pnictide of Fe, Co or Ni that is really a metal, as FeSe is, though a real gap may also be over twice as wide.", "r²SCAN can choose the wrong magnetic order, or give one to a crystal that really has none."], "values": {"is_altermagnet": false, "largest_spin_moment_within_a_sphere_μB": 1.74}, "structure": {"cell": {"a": 8.527, "b": 3.707, "c": 9.134, "beta": 111.44}, "sites": [["K", "2e", 0.2213, 0.25, 0.2454], ["Co", "2e", 0.0808, 0.25, 0.6048], ["Zr", "2e", 0.6871, 0.25, 0.1642], ["S", "2e", 0.1166, 0.25, 0.864], ["S", "2e", 0.5338, 0.25, 0.8519], ["S", "2e", 0.7898, 0.25, 0.4613]], "relaxed_in": "r²SCAN", "starting_structure": "a calculated one from the Alexandria database"}, "ground_state": {"method": "r²SCAN", "program": "dft", "energy_above_hull_meV_per_atom": 0, "magnetic_order": "antiferromagnetic"}, "notes_on_the_results": {"notes": ["It isn't an altermagnet, since an inversion takes one spin's atoms to the other's, which makes the two spins' bands the same at every k-point. None of the orders that were searched is one.", "The remaining notes are on the crystal's structure and ground state.", "Against the structure on which the magnetic orders were first compared, the lowest one's relaxation shifts atoms by up to 0.09 Å."]}}